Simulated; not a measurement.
{"formula": "La3Zn22", "space_group": "I4_1/amd", "property": "core-level shift in X-ray photoemission", "of": {"line": "La 3d", "reference": "fcc lanthanum, in space group 225"}, "method": {"name": "r²SCAN without spin–orbit coupling, with a core electron lifted to the Fermi level on one atom in a supercell of 50 atoms, and the valence electrons relaxed (ΔSCF). Our own script subtracts the reference crystal's result", "program": "VASP 6.6.1", "known_error": "We have set no line of La against a measurement, and it may miss by more than other elements' did. In our tests on 43 lines of metals it missed the measured shifts by 0.3 eV on average, and Pd's and Pt's in intermetallics were about 0.6 too high."}, "notes": ["A real line of La is often split, since a hole can change the filling of the f shell or couple to it, and this gives only one energy for it. The shell needn't screen the hole here as it does in the reference, which can itself shift the line by 1 eV or more. In our tests, a second code's shift was 0.7 eV lower than VASP's for La in LaN, and 1.2 for Ce in CeO₂.", "The sites of La are numbered as the structure lists them, and a value without a site is the mean over its atoms.", "A positive shift is a higher binding energy than the reference's. The initial-state part is from the level's depth in the ground state, and the screening part is positive where the hole is screened less well than in the reference. Satellites, vibrations and surfaces are left out.", "The level's depth is from the crystal's own cell, and the screening part from two runs of the supercell with the same settings, with the hole and without. There the hole's atom is a species of its own, and the others may have softer PAW files.", "The reference was calculated at its structure as relaxed in r²SCAN."], "values": {"binding_energy_shift_eV": 0.39, "initial_state_part_eV": -0.29, "screening_part_eV": 0.67, "binding_energy_shift_by_site_eV": {"La1": 0.37, "La2": 0.4}, "initial_state_part_by_site_eV": {"La1": -0.38, "La2": -0.24}, "screening_part_by_site_eV": {"La1": 0.75, "La2": 0.63}, "counted_from": "the Fermi level", "reference_counted_from": "the Fermi level"}, "structure": {"origin_choice": 2, "cell": {"a": 8.87, "c": 21.203}, "sites": [["La", "4a", 0, 0.75, 0.125], ["La", "8e", 0, 0.25, 0.2532], ["Zn", "8c", 0, 0, 0], ["Zn", "16h", 0, 0.0217, 0.3773], ["Zn", "16h", 0, 0.1009, 0.7353], ["Zn", "16h", 0, 0.1039, 0.1154], ["Zn", "32i", 0.2336, 0.0059, 0.1886]], "relaxed_in": "r²SCAN", "starting_structure": "a calculated one from the Materials Project"}, "ground_state": {"method": "r²SCAN", "program": "our DFT code", "energy_above_hull_meV_per_atom": 0, "magnetic_order": "none"}, "notes_on_the_results": {"notes": ["Only the shift is given, since we have no measured line of the reference to set a scale."]}, "run_times": {"this_property": ["VASP, r²SCAN ground state with its core levels, 2 runs: 25 s (1 atom, 18×18×18 k-mesh) and 65 min (50 atoms, 147 k-points) on 16 vCPUs (AMD EPYC).", "VASP, r²SCAN ΔSCF core-level binding energy from a ground state and a core-hole run, 3 runs: from 32 min (27 atoms, 3×3×3 k-mesh) to 5.6 h (50 atoms, 32 k-points) on 16 vCPUs (AMD EPYC), summing to 9.3 h.", "Together these used 166 vCPU-hours.", "Its runs, timed or not, include those on its reference."]}}